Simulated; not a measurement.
{"formula": "C6H16Cl2N4O10", "space_group": "P2_1/c", "property": "spin–orbit splittings at the band edges", "method": {"name": "r²SCAN with spin–orbit coupling", "program": "dft", "known_error": "In our tests on 11 semiconductors with no atom heavier than tellurium, r²SCAN's split-off energies were typically 5% under the measured ones (in Carrier and Wei, arXiv:cond-mat/0403409), while its gaps are usually too narrow, and its spin splittings have had only one test against measurement (Sakano et al., arXiv:1205.3005)."}, "notes": ["The bands, and so the gap, were made self-consistent with spin–orbit coupling, with no atom moved.", "The crystal has an inversion, which with time reversal keeps every level twofold, so no band's spins are split.", "The remaining notes are on the crystal's structure and ground state.", "In a crystal of molecules, the gap in r²SCAN+rVV10 was typically 35 to 45% narrower than by G₀W₀ in our tests."], "structure": {"cell": {"a": 8.295, "b": 7.508, "c": 13.518, "beta": 127.6}, "sites": [["C", "4e", 0.0788, 0.0754, 0.0269], ["C", "4e", 0.1676, 0.1354, 0.629], ["C", "4e", 0.356, 0.1507, 0.764], ["H", "4e", 0.0798, 0.6914, 0.4229], ["H", "4e", 0.0722, 0.0264, 0.6188], ["H", "4e", 0.2194, 0.1066, 0.5735], ["H", "4e", 0.2236, 0.0754, 0.8504], ["H", "4e", 0.2192, 0.2061, 0.3284], ["H", "4e", 0.4338, 0.1943, 0.9407], ["H", "4e", 0.4507, 0.2378, 0.2766], ["H", "4e", 0.4463, 0.0294, 0.7938], ["O", "4e", 0.1186, 0.5339, 0.8007], ["O", "4e", 0.2136, 0.7305, 0.7069], ["O", "4e", 0.2188, 0.0741, 0.0187], ["O", "4e", 0.3106, 0.7075, 0.4079], ["O", "4e", 0.4624, 0.5506, 0.8786], ["N", "4e", 0.0461, 0.2035, 0.0813], ["N", "4e", 0.3033, 0.1796, 0.8504], ["Cl", "4e", 0.278, 0.651, 0.8226]], "relaxed_in": "r²SCAN+rVV10", "starting_structure": "a measured one from the Crystallography Open Database"}, "values": {"r²SCAN_gap_without_the_coupling_eV": 4.03, "r²SCAN_gap_with_the_coupling_eV": 4.03, "valence_top_at": "Γ", "conduction_bottom_at": "Γ", "valence_spin_splitting_meV": 0, "valence_spin_splitting_coefficient_α_eV_Å": 0, "conduction_spin_splitting_meV": 0, "conduction_spin_splitting_coefficient_α_eV_Å": 0}, "ground_state": {"method": "r²SCAN+rVV10", "program": "dft", "energy_above_hull_meV_per_atom": 547, "magnetic_order": "none"}, "notes_on_the_results": {"notes": ["Without the coupling, neither edge is a threefold level that lies clear of the other bands, so no split-off energy is given.", "The remaining notes are on the crystal's structure and ground state.", "Its volume ends 6% smaller than in the measured structure from which it began. The calculation leaves out thermal and zero-point expansion."]}, "run_times": {"this_property": ["r²SCAN single point, 2 runs (76 atoms): 12 s (75 k-points) and 14 s (18 k-points) on 16 vCPUs.", "r²SCAN single point with band energies, 2 runs (76 atoms, 18 k-points): 16 s (bands at 18 k-points) and 42 s (bands at 59 k-points) on 16 vCPUs.", "r²SCAN+SOC single point with band energies (76 atoms, 18 k-points, with a search for the band edges over many further k-points): 54 s on 16 vCPUs (Intel Xeon).", "Together these used 37 vCPU-minutes."]}}